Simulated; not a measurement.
{"formula": "V8Mo3", "space_group": "C2/m", "property": "electric field gradients and quadrupole couplings", "method": {"name": "r²SCAN", "program": "dft", "known_error": "In our tests on 74 crystals, 83 quadrupole couplings of various elements lay typically 10% from the measured ones, and within 25% four times in five, though small ones can be far off."}, "notes": ["The gradients are for atoms at rest. Vzz is the tensor's principal value of largest size. A coupling is the size of eQVzz/h, for the isotope's tabulated quadrupole moment Q (Stone, IAEA, INDC(NDS)-0833, 2021). A site's number counts its element's sites in the structure's order."], "caution": "Some of these results are doubtful; see the notes after them.", "structure": {"cell": {"a": 12.384, "b": 4.325, "c": 6.53, "beta": 119.44}, "sites": [["V", "4i", 0.0899, 0, 0.4538], ["V", "4i", 0.1814, 0, 0.9148], ["V", "4i", 0.3643, 0, 0.8181], ["V", "4i", 0.4508, 0, 0.2735], ["Mo", "2a", 0, 0, 0], ["Mo", "4i", 0.2764, 0, 0.3638]], "relaxed_in": "r²SCAN", "starting_structure": "a guess, made by putting other elements into another crystal's structure, and relaxing or resizing it with learned potentials"}, "values": {"sites": {"V1": {"Vzz_1e21_V_per_m2": -0.56, "asymmetry": 0.81, "Vzz_axis": "along b", "isotope": "51V", "quadrupole_coupling_size_MHz": 0.703, "highest_NQR_line_MHz": 0.14}, "V2": {"Vzz_1e21_V_per_m2": -0.17, "asymmetry": 0.72, "Vzz_axis": "along b", "isotope": "51V", "quadrupole_coupling_size_MHz": 0.219, "highest_NQR_line_MHz": 0.044}, "V3": {"Vzz_1e21_V_per_m2": -0.51, "asymmetry": 0.88, "Vzz_axis": "along b", "isotope": "51V", "quadrupole_coupling_size_MHz": 0.644, "highest_NQR_line_MHz": 0.126}, "V4": {"Vzz_1e21_V_per_m2": 0.41, "asymmetry": 0.58, "Vzz_axis": "along b", "isotope": "51V", "quadrupole_coupling_size_MHz": 0.519, "highest_NQR_line_MHz": 0.107}, "Mo1": {"Vzz_1e21_V_per_m2": -1.28, "asymmetry": 0.44, "isotope": "95Mo", "quadrupole_coupling_size_MHz": 0.682, "highest_NQR_line_MHz": 0.198}, "Mo2": {"Vzz_1e21_V_per_m2": 1.86, "asymmetry": 0.33, "isotope": "95Mo", "quadrupole_coupling_size_MHz": 0.991, "highest_NQR_line_MHz": 0.291}}}, "ground_state": {"method": "r²SCAN", "program": "dft", "energy_above_hull_meV_per_atom": 6, "magnetic_order": "none"}, "notes_on_the_results": {"notes": ["At V2, a coarser mesh of k-points changes the gradient by 17%.", "At V4, a coarser mesh of k-points changes the gradient by 9%.", "By Löwdin's projections, V1's d orbitals hold 3.96 electrons, and dxy + dx²−y² − (dxz + dyz)/2 − dz² is −0.01, with z along the axis of Vzz; V3's d orbitals hold 3.95 electrons, and dxy + dx²−y² − (dxz + dyz)/2 − dz² is +0.02, with z along the axis of Vzz; V4's d orbitals hold 3.98 electrons, and dxy + dx²−y² − (dxz + dyz)/2 − dz² is +0.06, with z along the axis of Vzz. These counts move charge from anions to cations, so they compare only between sites with like neighbours, and to about 0.03 electron. A positive imbalance makes Vzz more positive, but uneven p orbitals, which aren't counted, often outweigh it.", "At Mo1 and Mo2, a coarser mesh of k-points may change the gradient by up to a quarter, or by 0.04 × 10²¹ V/m² where it is small.", "Where the asymmetry is near 1, Vzz's sign and axis say little.", "The remaining notes are on the crystal's structure and ground state.", "Learned potentials relaxed some other structures of this formula and put them higher, and DFT didn't calculate them, so one may still be lower."]}, "run_times": {"this_property": ["r²SCAN single point with electric field gradients, 2 runs (11 atoms): 13 s (640 k-points) and 21 s (1,296 k-points) on 16 vCPUs (AMD EPYC).", "r²SCAN single point (11 atoms, 640 k-points): 18 s on 16 vCPUs (AMD EPYC).", "Together these used 14 vCPU-minutes."]}}